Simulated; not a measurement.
{"material": "amorphous Si₉₁C₉ at 2.411 g/cm³", "nominal_atomic_percent": {"C": 9.0, "Si": 91.0}, "how_its_cells_were_made": "Learned potentials (NEPs) cooled 6 melts of about 100 atoms (starting temperature 2900 to 3300 K) at 6.2 to 430 K/ps, at the stated density. Of several coolings of each, the amorphous one of lowest energy was annealed by the learned potential PET-MAD. The amorphous ones were 2 from NEP89 and 4 from the NEP fitted to PBEsol. VASP, in r²SCAN+rVV10 without spin, then relaxed each glass's atoms at 0 K. Springs hindered gas molecules from forming while it was hot. The density is an input. So fast a quench leaves far more dangling bonds than a real film has, and the composition may really crystallise or unmix.", "cell": "Number 2 of 6. One cell's values scatter about the glass's.", "atoms_in_the_cell": {"C": 9, "Si": 91}, "structure": {"method": "A learned potential's quench, last relaxed in r²SCAN+rVV10 by our DFT code.", "cubic_cell_side_angstrom": 12.242, "positions_angstrom": {"C": [[9.53, 11.69, 8.5], [7.26, 1.13, 8.78], [7.53, 0.48, 10.15], [5.63, 2.96, 7.51], [8.21, 0.33, 5.75], [9.5, 2.41, 7.23], [4.22, 1.09, 9.05], [8.78, 3.43, 7.74], [5.41, 11.91, 6.6]], "Si": [[3.29, 8.27, 6.38], [11.08, 4.22, 4.35], [5.67, 8.35, 6.22], [0.49, 7.42, 3.77], [11.48, 5.93, 10.91], [6.31, 10.89, 1.14], [1.48, 0.85, 3.61], [11.02, 11.53, 7.37], [8.84, 1.73, 4.69], [4.72, 10.35, 9.55], [2.49, 5.6, 1.33], [11.58, 4.8, 8.76], [2.44, 10.35, 7.3], [12.04, 12.13, 0.92], [1.97, 8.64, 11.06], [3.98, 3.2, 3.39], [5.2, 7.5, 11.43], [6.32, 5.44, 1.36], [6.7, 1.59, 11.51], [7.98, 5.18, 12.04], [4.56, 4.44, 10.27], [0.26, 9.84, 7.87], [2.29, 3.42, 7.15], [4.54, 1.24, 10.9], [11.7, 11.99, 10.91], [6.88, 1.61, 1.65], [6.24, 3.65, 2.73], [2.19, 1.42, 5.77], [0.06, 9.75, 10.21], [3.52, 6.6, 3.31], [7.45, 7.12, 10.89], [6.79, 3.77, 10.69], [9.45, 5.13, 7.64], [10.68, 10.62, 3.88], [10.63, 3.31, 2.17], [8.01, 6.64, 8.64], [8.55, 10.69, 0.1], [6.31, 10.5, 3.5], [2.67, 1.74, 12.04], [8.63, 0.8, 7.55], [2.97, 11.93, 9.08], [6.99, 10.81, 10.22], [5.05, 8.89, 1.01], [3.83, 8.23, 9.73], [0.79, 10.88, 4.05], [3.65, 11.73, 5.87], [10.61, 8.15, 10.48], [6.52, 12.18, 5.11], [2.35, 3.24, 1.59], [5.72, 4.27, 6.16], [7.2, 3.01, 8.59], [6.15, 6.34, 7.3], [5.62, 7.27, 2.61], [0.86, 10.21, 1.79], [9.01, 7.31, 3.93], [0.55, 2.71, 8.61], [10.87, 8.43, 4.69], [12.1, 8.02, 1.61], [8.95, 8.43, 12.11], [8.47, 10.24, 7.86], [9.39, 11.09, 5.71], [9.86, 7.21, 1.66], [1.02, 6.81, 12.18], [5.31, 1.24, 3.48], [0.34, 2.02, 1.94], [0.11, 1.16, 6.9], [9.57, 8.28, 8.37], [11.41, 8.04, 6.92], [9.19, 5.34, 5.17], [6.01, 10.33, 7.51], [2.47, 8.58, 4.23], [3.48, 4.9, 4.96], [1.27, 1.05, 10.22], [2.73, 5.93, 7.1], [4.33, 6.2, 8.74], [6.9, 8.36, 4.2], [2.89, 9.8, 0.62], [10.77, 2.42, 5.81], [10.18, 5.1, 0.55], [0.85, 5.32, 4.8], [5.64, 1.05, 7.85], [7.51, 3.72, 4.71], [4.39, 5.48, 0.06], [4.04, 2.91, 8.56], [9.08, 1.47, 2.4], [0.42, 6.03, 7.07], [3.47, 0.07, 2.55], [9.34, 12.03, 10.34], [9.96, 11.6, 1.84], [3.93, 10.46, 3.87], [4.08, 11.79, 0.33]]}}, "density": {"method": "It's an input.", "g_per_cm3": 2.41}, "pressure": {"method": "The static pressure at that density, in r²SCAN+rVV10 by our DFT code.", "known_error": "It was within 1.5 GPa of VASP's in 19 films. It depends on the quench, and isn't a prediction of a deposited film's stress.", "gpa": 1.0}, "thermal_conductivity": {"method": "Calculated by the harmonic theory of Allen and Feldman, in r²SCAN+rVV10 without spin, by our plane-wave PAW DFT code. That relaxed the cell's atoms again at its volume, to 0.003 eV/Å, and found its force constants by perturbation theory, at 500 eV and the k-point (¼, ¼, ¼). They were interpolated to 4×4×4 wavevectors. The long-ranged forces of the Born charges are left out in this cell, where the filled and empty levels at that k-point, which may be a defect's, lie within 0.5 eV, and the levels there are smeared by 0.05 eV. A mode's diffusivity sums its couplings to the others by the heat flux, and we gave that sum's delta function a Gaussian's standard deviation of 1.2 meV, which is four spacings of the lower half of the modes. The modes have Bose–Einstein statistics, and the structure is frozen at every temperature. Anharmonicity, the long free paths of sound waves, any electrons' heat and a film's interfaces are left out.", "known_error": "It failed its check, and can read far too low. For 17 films of silicon nitride, silicon and carbon at room temperature, it gave a median 0.7 of the measured value, and 0.4 to 1.0 for eight in ten. It told them apart no better than one constant does. Hydrogenated silicon came out at a third of the measured value, and a bulk diamond-like carbon at under a tenth. Three carbon films read 0.8 to 1.5 at room temperature, and 0.4 to 0.9 at 100 K.", "cautions": ["Some of these results are doubtful; see the notes after them."], "at_300_k_w_per_m_k": 0.709, "along_x_y_and_z_at_300_k_w_per_m_k": [0.731, 0.698, 0.698], "by_temperature_w_per_m_k": {"100 K": 0.416, "150 K": 0.553, "200 K": 0.632, "250 K": 0.68, "300 K": 0.709, "400 K": 0.742, "500 K": 0.758, "600 K": 0.768}, "notes_on_the_results": {"cautions": ["In this cell, halving or doubling the Gaussian changes the value at 100 K by 12%."]}}, "run_times": ["r²SCAN+rVV10 relaxation, perturbation theory and Allen–Feldman sums in our DFT code (100 atoms): 702 s on 16 vCPUs (AMD EPYC)."]}